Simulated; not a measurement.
{"formula": "TiVW", "space_group": "P4/nmm", "property": "relaxed structure and formation energy", "method": {"name": "r²SCAN", "program": "dft", "known_error": "On magnetic metals in our tests, it missed measured formation enthalpies by 0.08 eV per atom and volumes by 2% on average. Its competing phases and elements may have used any of our builds. Put on one zero, their energies agreed within 0.13 meV per atom in nine of ten, but about one magnetic run in fifty ended in another state."}, "notes": ["A learned potential took the relaxation's first steps, and DFT finished it. No distortion of lower symmetry was looked for, except any that an order of spins or orbitals brings, so the crystal may be unstable against one.", "The values with spin–orbit coupling rest on a further run, with no atom moved and the spins started along c. All the others leave it out.", "The hull is built from a list of measured and predicted phases of these elements, in the same method. Most of those were relaxed by a learned potential and then loosely by DFT, which in a few left the potential's cell as it was.", "In our tests the cohesive energies of 22 transition metals missed by 0.4 eV per atom on average, and a compound carries its elements' errors in proportion.", "The states at the Fermi level are averaged over about 0.1 eV.", "The formation energy is relative to ω-Ti (lower in r²SCAN than its usual form), bcc V and bcc W.", "Our list of phases has no other structure of this formula, so none was compared.", "r²SCAN can give a metal moments that are too large, or that the real one lacks, and can choose the wrong order."], "structure": {"origin_choice": 2, "cell": {"a": 3.113, "c": 9.509}, "sites": [["Ti", "2c", 0.25, 0.25, 0.1007], ["V", "2c", 0.25, 0.25, 0.4194], ["W", "2c", 0.25, 0.25, 0.732]], "relaxed_in": "r²SCAN", "before_relaxation": {"source": "a calculated one from the Alexandria database", "space_group": "P4/nmm", "origin_choice": 2, "cell": {"a": 3.129, "c": 9.479}, "sites": [["Ti", "2c", 0.25, 0.25, 0.0986], ["V", "2c", 0.25, 0.25, 0.4186], ["W", "2c", 0.25, 0.25, 0.7346]]}}, "values": {"formation_energy_eV_per_atom": 0.021, "energy_above_hull_meV_per_atom": 77, "cohesive_energy_eV_per_atom": 5.75, "band_gap_eV": 0.0, "states_at_fermi_level_per_eV_per_atom": 1.13, "unenhanced_sommerfeld_coefficient_mJ_per_K2_per_mol_of_atoms": 2.67, "density_g_per_cm3": 10.18, "volume_Å3_per_atom": 15.36, "magnetic_order": "antiferromagnetic", "kind_of_order_is_decided_in_this_method": true, "net_moment_μB_per_formula_unit": 0.0, "formation_energy_with_spin_orbit_eV_per_atom": 0.029, "band_gap_with_spin_orbit_eV": 0.0, "states_at_fermi_level_with_spin_orbit_per_eV_per_atom": 1.13, "dimensions_of_bonding": 3, "is_polar": false, "nearest_neighbours_Å": {"V–W": 2.63, "Ti–W": 2.72}, "neighbours": {"Ti": "5 W (4 at 2.72 and 1 at 3.51 Å), 8 Ti (4 at 2.92 and 4 at 3.11 Å) and 1 V at 3.03 Å", "V": "5 W (4 at 2.63 and 1 at 2.97 Å), 8 V (4 at 2.68 and 4 at 3.11 Å) and 1 Ti at 3.03 Å", "W": "5 V (4 at 2.63 and 1 at 2.97 Å), 5 Ti (4 at 2.72 and 1 at 3.51 Å) and 4 W at 3.11 Å"}, "lowest_mixture_of_other_formulas": [{"formula": "V4W5", "space_group": "C2/m", "share_of_atoms": 0.6, "formation_energy_eV_per_atom": -0.09, "structure_is_from": "OQMD"}, {"formula": "Ti", "share_of_atoms": 0.3}, {"formula": "TiV2", "space_group": "I4/mmm", "share_of_atoms": 0.1, "formation_energy_eV_per_atom": -0.016, "structure_is_from": "Alexandria"}], "energy_above_that_mixture_meV_per_atom": 77}, "run_times": {"relaxation_and_ground_state": ["The learned potential PET-OMat, first guess at the structure, which DFT may not use (6 atoms): 10 s on 4 vCPUs (AMD EPYC).", "r²SCAN single point, 8 runs: from 12 s (6 atoms, 384 k-points, light settings) to 37 s (6 atoms, 968 k-points, spin-polarised) on 4 vCPUs (Intel Xeon), summing to 2.9 min.", "r²SCAN single point, 4 runs (spin-polarised): from 13 s (12 atoms, 484 k-points) to 67 s (24 atoms, 128 k-points, light settings) on 16 vCPUs (Intel Xeon), summing to 2.6 min.", "r²SCAN relaxation, 3 runs (spin-polarised): from 12 s (6 atoms, 392 k-points, 5 steps) to 27 s (12 atoms, 484 k-points, 4 steps) on 16 vCPUs (Intel Xeon), summing to 55 s.", "r²SCAN single point, 3 runs (spin-polarised, light settings): from 52 s (12 atoms, 196 k-points) to 99 s (12 atoms, 192 k-points) on 4 vCPUs (Intel Xeon), summing to 3.7 min.", "r²SCAN single point (24 atoms, 128 k-points, spin-polarised, light settings): 94 s on 16 vCPUs (Intel Xeon).", "r²SCAN single point with band energies (12 atoms, 484 k-points, bands at 147 k-points, spin-polarised): 35 s on 16 vCPUs (Intel Xeon).", "r²SCAN single point with density of states (12 atoms, 98 k-points, 784-point k-mesh for the density of states, spin-polarised): 15 s on 16 vCPUs (Intel Xeon).", "r²SCAN+SOC single point with density of states (12 atoms, 98 k-points, 784-point k-mesh for the density of states): 49 s on 16 vCPUs (Intel Xeon).", "Together these used 2.3 vCPU-hours."]}}